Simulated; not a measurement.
{"formula": "MgGaAl14", "space_group": "Amm2", "property": "relaxed structure and formation energy", "method": {"name": "r²SCAN", "program": "dft", "known_error": "On alloys and other crystals with few anions or none in our tests, it missed measured formation enthalpies by 0.05 eV per atom and volumes by 1.5% on average. Its competing phases and elements may have used any of our builds. Put on one zero, their energies agreed within 0.13 meV per atom in nine of ten, but about one magnetic run in fifty ended in another state."}, "notes": ["A learned potential took the relaxation's first steps, and DFT finished it. No distortion of lower symmetry was looked for, except any that an order of spins or orbitals brings, so the crystal may be unstable against one.", "The hull is built from a list of measured and predicted phases of these elements, in the same method. Most of those were relaxed by a learned potential and then loosely by DFT, which in a few left the potential's cell as it was.", "The states at the Fermi level are averaged over about 0.1 eV.", "A label such as Al1 counts that element's sites, in the structure's order.", "The formation energy is relative to hcp Mg, α-Ga and fcc Al.", "Our list of phases has no other structure of this formula, so none was compared."], "values": {"formation_energy_eV_per_atom": 0.048, "energy_above_hull_meV_per_atom": 70, "cohesive_energy_eV_per_atom": 3.38, "band_gap_eV": 0.0, "states_at_fermi_level_per_eV_per_atom": 0.37, "unenhanced_sommerfeld_coefficient_mJ_per_K2_per_mol_of_atoms": 0.88, "density_g_per_cm3": 2.99, "volume_Å3_per_atom": 16.36, "magnetic_order": "none", "dimensions_of_bonding": 3, "is_polar": true, "nearest_neighbours_Å": {"Al–Al": 2.81, "Ga–Al": 2.81, "Mg–Ga": 2.83}, "neighbours": {"Mg": "2 Ga at 2.83 Å and 10 Al (4 at 2.84, 2 at 2.90 and 4 at 2.91 Å) [anticuboctahedron]", "Ga": "10 Al (2 at 2.81, 4 at 2.87 and 4 at 2.89 Å) and 2 Mg at 2.83 Å [anticuboctahedron]", "Al1, Al2 and Al6": "12 Al at 2.82 to 2.87 Å [anticuboctahedron]", "Al3": "11 Al at 2.83 to 2.87 Å and 1 Ga at 2.87 Å [anticuboctahedron]", "Al4": "11 Al at 2.81 to 2.88 Å and 1 Mg at 2.90 Å [anticuboctahedron]", "Al5": "2 Ga at 2.81 and 2.87 Å, 8 Al at 2.82 to 2.90 Å and 2 Mg at 2.84 Å [anticuboctahedron]", "Al7": "10 Al at 2.81 to 2.90 Å, 1 Ga at 2.89 Å and 1 Mg at 2.91 Å [anticuboctahedron]"}, "lowest_mixture_of_other_formulas": [{"formula": "Al", "share_of_atoms": 0.812}, {"formula": "MgGaAl", "space_group": "Pnma", "share_of_atoms": 0.188, "formation_energy_eV_per_atom": -0.119, "structure_is_from": "Alexandria"}], "energy_above_that_mixture_meV_per_atom": 70}, "structure": {"cell": {"a": 9.399, "b": 5.652, "c": 9.856}, "sites": [["Mg", "2a", 0, 0, 0], ["Ga", "2a", 0, 0, 0.4974], ["Al", "2b", 0.5, 0, 0.0007], ["Al", "2b", 0.5, 0, 0.5008], ["Al", "4c", 0.2491, 0, 0.6663], ["Al", "4c", 0.2529, 0, 0.1684], ["Al", "4d", 0, 0.2492, 0.2504], ["Al", "4e", 0.5, 0.2496, 0.7495], ["Al", "8f", 0.2552, 0.2484, 0.4156]], "relaxed_in": "r²SCAN", "before_relaxation": {"source": "a calculated one from the Alexandria database", "space_group": "Amm2", "cell": {"a": 9.527, "b": 5.738, "c": 9.97}, "sites": [["Mg", "2a", 0, 0, 0], ["Ga", "2a", 0, 0, 0.4971], ["Al", "2b", 0.5, 0, 0.0012], ["Al", "2b", 0.5, 0, 0.5014], ["Al", "4c", 0.2483, 0, 0.6665], ["Al", "4c", 0.2522, 0, 0.1691], ["Al", "4d", 0, 0.2494, 0.2506], ["Al", "4e", 0.5, 0.2495, 0.7494], ["Al", "8f", 0.255, 0.2479, 0.4154]]}}, "notes_on_the_results": {"notes": ["No moments survive from a start with parallel spins."]}, "run_times": {"relaxation_and_ground_state": ["The learned potential PET-MAD, first guess at the structure, which DFT may not use (16 atoms): 15 s on 4 vCPUs (AMD EPYC).", "r²SCAN single point, 2 runs (16 atoms): 20 s (48 k-points, spin-polarised) and 21 s (120 k-points, light settings) on 4 vCPUs.", "r²SCAN single point, 2 runs (16 atoms): 7 s (120 k-points, spin-polarised, light settings) and 18 s (864 k-points) on 16 vCPUs (AMD EPYC).", "r²SCAN relaxation, 2 runs (16 atoms): 15 s (180 k-points, 6 steps) and 33 s (864 k-points, 5 steps) on 16 vCPUs (AMD EPYC).", "r²SCAN single point with band energies (16 atoms, 180 k-points, bands at 148 k-points): 13 s on 16 vCPUs (AMD EPYC).", "Together these used 27 vCPU-minutes."]}}